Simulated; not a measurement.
{"formula": "TlMnCrI6", "space_group": "P312", "property": "magnetic ground state among collinear orders", "method": {"name": "r²SCAN+U+rVV10 (U = 1.7 eV on Mn and 1 eV on Cr)", "program": "dft", "known_error": "On oxides and halides with a U in our tests, it told rightly whether a magnet has a net moment or is an antiferromagnet in 158 of 184, missed measured ordered moments by 0.3 μB on average, and gave an order to 10 of 11 that really have none. Its competing phases and elements may have used any of our builds. Put on one zero, their energies agreed within 0.13 meV per atom in nine of ten, but about one magnetic run in fifty ended in another state."}, "notes": ["The moments are spins alone, and a site's is that within a sphere whose radius is about 0.4 of its atom's shortest bond.", "The values with spin–orbit coupling rest on a further run, with no atom moved and the spins started along c. All the others leave it out.", "In our tests on five chlorides and bromides, the gap in r²SCAN with a U was up to 1.5 eV too narrow.", "With spin–orbit coupling a gap in r²SCAN+U+rVV10 is usually too narrow, so it needn't be nearer the real one than the gap without."], "caution": "Some of these results are doubtful; see the notes after them.", "values": {"magnetic_order": "ferromagnetic", "kind_of_order_is_decided_in_this_method": false, "net_moment_μB_per_formula_unit": 8.0, "magnetisation_T": 0.27, "site_moments_μB": {"Mn": 4.61, "Cr": 3.23, "I": -0.04}, "with_spin_orbit": {"sizes_of_spin_moments_μB": {"Mn": 4.61, "Cr": 3.25}, "net_spin_moment_μB_per_formula_unit": 8.02}, "without_it_on_the_same_k_points": {"sizes_of_spin_moments_μB": {"Mn": 4.61, "Cr": 3.23}, "net_spin_moment_μB_per_formula_unit": 8.0}, "list_of_orders": [{"order": "parallel spins", "energy_meV_per_magnetic_atom": 0}, {"order": "spins opposed in none of the Cr–Mn pairs at 4.22 Å and all of the Mn–Mn pairs at 7.38 Å", "energy_meV_per_magnetic_atom": 0.2}, {"order": "spins opposed in 1/3 of the Cr–Mn pairs at 4.22 Å and all of the Mn–Mn pairs at 7.38 Å", "energy_meV_per_magnetic_atom": 1.1}, {"order": "spins opposed in all of the Cr–Mn pairs at 4.22 Å and all of the Mn–Mn pairs at 7.38 Å", "energy_meV_per_magnetic_atom": 6.0}, {"order": "Cr opposed to Mn (spins opposed in all of the Cr–Mn pairs at 4.22 Å and none of the Mn–Mn pairs at 7.38 Å)", "energy_meV_per_magnetic_atom": 8.3}]}, "structure": {"cell": {"a": 7.309, "c": 7.376}, "sites": [["Tl", "1a", 0, 0, 0], ["Mn", "1d", "1/3", "2/3", 0.5], ["Cr", "1f", "2/3", "1/3", 0.5], ["I", "6l", 0.375, 0.0137, 0.2811]], "relaxed_in": "r²SCAN+U+rVV10 (U = 1.7 eV on Mn and 1 eV on Cr)", "starting_structure": "a calculated one from the Alexandria database"}, "ground_state": {"method": "r²SCAN+U+rVV10", "program": "dft", "energy_above_hull_meV_per_atom": 55}, "notes_on_the_results": {"notes": ["By their coarse meshes of k-points, the list's energies can be several meV off.", "The magnetic order is undecided, since the lowest states are too close to rank with confidence. One of them has opposed spins and no net moment, and the values are for another.", "This is the lowest state found from eight collinear starts. The list's distances and energies, per Mn or Cr atom, are from rougher runs with fewer k-points, on the structure relaxed from parallel spins. With the full k-points, and relaxed only where that promised a gain, the best other state lies 0.2 meV per Mn or Cr atom higher. The gap depends on the order: in r²SCAN+U+rVV10 and on the same k-points, another state, with opposed spins and no net moment, has a gap that is 0.26 eV wider. The list leaves out further states, from +3.3 up."]}}